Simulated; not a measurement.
{"formula": "ScNi2Sn", "space_group": "P6_3/mmc", "property": "relaxed structure and formation energy", "method": {"name": "r²SCAN", "program": "dft", "known_error": "On alloys and other crystals with few anions or none in our tests, it missed measured formation enthalpies by 0.05 eV per atom and volumes by 1.5% on average. Its competing phases and elements may have used any of our builds. Put on one zero, their energies agreed within 0.13 meV per atom in nine of ten, but about one magnetic run in fifty ended in another state."}, "notes": ["A learned potential took the relaxation's first steps, and DFT finished it. No distortion of lower symmetry was looked for, except any that an order of spins or orbitals brings, so the crystal may be unstable against one.", "The values with spin–orbit coupling rest on a further run, with no atom moved. All the others leave it out.", "The hull is built from a list of measured and predicted phases of these elements, in the same method. Most of those were relaxed by a learned potential and then loosely by DFT, which in a few left the potential's cell as it was.", "In our tests the cohesive energies of 22 transition metals missed by 0.4 eV per atom on average, and a compound carries its elements' errors in proportion.", "The states at the Fermi level are averaged over about 0.1 eV.", "The formation energy is relative to hcp Sc (ferromagnetic in r²SCAN, unlike the real metal; the moments lower that metal by about 40 meV per Sc atom), ferromagnetic fcc Ni and grey Sn.", "r²SCAN puts grey tin, the reference for Sn, about 0.1 eV per atom too far below white tin, the metal (against the real difference in Mehl et al., arXiv:2010.07168). So a metal's formation energy can be about 0.1 eV too high for each Sn atom, as our fit to measured intermetallics also finds, with a wide scatter. That changes its energy above the hull only where elemental Sn is a competing phase."], "values": {"formation_energy_eV_per_atom": -0.526, "energy_above_hull_meV_per_atom": 12, "cohesive_energy_eV_per_atom": 4.67, "band_gap_eV": 0.0, "states_at_fermi_level_per_eV_per_atom": 0.33, "unenhanced_sommerfeld_coefficient_mJ_per_K2_per_mol_of_atoms": 0.77, "density_g_per_cm3": 7.56, "volume_Å3_per_atom": 15.43, "magnetic_order": "none", "formation_energy_with_spin_orbit_eV_per_atom": -0.525, "band_gap_with_spin_orbit_eV": 0.0, "states_at_fermi_level_with_spin_orbit_per_eV_per_atom": 0.33, "dimensions_of_bonding": 3, "is_polar": false, "nearest_neighbours_Å": {"Ni–Ni": 2.4, "Ni–Sn": 2.59, "Sc–Ni": 2.6}, "neighbours": {"Sc": "6 Ni at 2.60 Å and 6 Sn at 3.14 Å", "Ni": "4 Ni (1 at 2.40 and 3 at 2.86 Å), 4 Sn (1 at 2.59 and 3 at 2.78 Å) and 3 Sc at 2.60 Å", "Sn": "8 Ni (2 at 2.59 and 6 at 2.78 Å) and 6 Sc at 3.14 Å"}, "shortest_distances_of_other_pairs_Å": {"Sc–Sc": 3.79}, "lowest_mixture_of_other_formulas": [{"formula": "Sc3Ni4Sn3", "space_group": "P3m1", "share_of_atoms": 0.625, "formation_energy_eV_per_atom": -0.634, "structure_is_from": "our own calculations"}, {"formula": "ScNi4Sn", "space_group": "F-43m", "share_of_atoms": 0.375, "formation_energy_eV_per_atom": -0.379, "structure_is_from": "the Materials Project"}], "energy_above_that_mixture_meV_per_atom": 12}, "measured": ["Measured on ScNi2Sn (Fm-3m): volume 15.10 Å³/atom (diffraction)."], "structure": {"cell": {"a": 4.335, "c": 7.584}, "sites": [["Sc", "2a", 0, 0, 0], ["Ni", "4f", "1/3", "2/3", 0.5917], ["Sn", "2c", "1/3", "2/3", 0.25]], "relaxed_in": "r²SCAN", "before_relaxation": {"source": "a calculated one from the Open Quantum Materials Database", "space_group": "P6_3/mmc", "cell": {"a": 4.363, "c": 7.642}, "sites": [["Sc", "2a", 0, 0, 0], ["Ni", "4f", "1/3", "2/3", 0.5916], ["Sn", "2c", "1/3", "2/3", 0.25]]}}, "notes_on_the_results": {"notes": ["Another structure of this formula, a measured one (COD 1522180) in space group Fm-3m, lies 7 meV per atom below the crystal. That structure has a formation energy of −0.534 eV per atom and 15.0 Å³ per atom, and is listed with 4 atoms in its primitive cell. On its own mesh of k-points, that structure's gap is zero in r²SCAN.", "No lower state came from starting with parallel spins."]}, "run_times": {"relaxation_and_ground_state": ["The learned potential PET-OMat, first guess at the structure, which DFT may not use (8 atoms): 11 s on 4 vCPUs (AMD EPYC).", "r²SCAN single point, 5 runs (8 atoms): from 6 s (320 k-points, light settings) to 12 s (1,008 k-points) on 4 vCPUs (AMD EPYC), summing to 46 s.", "r²SCAN relaxation (8 atoms, 405 k-points, 5 steps): 11 s on 4 vCPUs (AMD EPYC).", "r²SCAN single point with band energies (8 atoms, 486 k-points, bands at 155 k-points): 16 s on 4 vCPUs (AMD EPYC).", "r²SCAN single point with density of states (8 atoms, 196 k-points, 1,568-point k-mesh for the density of states): 12 s on 4 vCPUs (AMD EPYC).", "r²SCAN+SOC single point with density of states (8 atoms, 196 k-points, 1,568-point k-mesh for the density of states): 15 s on 16 vCPUs (AMD EPYC).", "Together these used 10 vCPU-minutes."]}}